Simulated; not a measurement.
{"what": "The least recoil energy that knocks Ru off a surface, as in sputtering and in the ion step of plasma atomic layer etching", "surface": "bare Ru(0001), then modified (added O: 6 in the cell, or 7.9 per nm²)", "kick": "It's given to the Ru atom, along the outward normal.", "series": "Other records change the material, its ending, the modifier, its coverage, the kicked atoms or the angle.", "method": "Born–Oppenheimer molecular dynamics in plane-wave PAW DFT, with r²SCAN in VASP, a cutoff of 400 eV and no dipole correction. It has a shifted 2×2 mesh, Gaussian smearing of 0.2 eV, whose free energy it follows, and the PAW files O and Ru.", "search": "The kicked atoms are given one common velocity, and the rest start still, at 0 K. Velocity Verlet moves them on VASP's forces, with no thermostat and a time step that keeps each move under about 0.1 Å. As bonds stretch, the electrons are solved again from spin-polarised starts, and a lower state is taken. A trial near the threshold then goes back to about where that state became the lower. The energy that it still gains is added to the outward motion of the kicked atoms and their ligands. A trial ends once the leading atom has turned back, or has come clear, with whatever it carries, by 2.5 Å more than the covalent radii's sum and at least 4 Å, or by 0.8 Å less once it's over the whole slab and pulled by under 0.2 eV/Å. One that does neither in 1.6 ps or 700 steps, or that nears the slab's next image, counts as not leaving. One that is clear counts as leaving if it has energy to spare. That is its kinetic energy along the normal, less the binding that remains and the numerical drift of the total energy, of which a hot molecule, or one with atoms that weren't kicked, is charged only its rise's share. The binding comes from the slab and the fragment calculated apart, each neutral and as it stands. Kicks are tried until one that takes it off and one that doesn't lie within 6%. That assumes that a stronger kick never does less, which can fail where the atom runs into others or can take them with it. Where that seemed likely, a weaker kick was tried too.", "limits": "This is one site and one direction, and counts only the first flight. What leaves is taken to be neutral, and the electrons stay in their lowest state that was found. Their total spin is free to change, which a real flight may be too quick for, and would then cost more. There are no vibrations, which would spread the threshold, and no spin–orbit coupling, which would lower it for a heavy open-shell atom. It isn't the ion energy at which sputtering begins, since an ion passes on only part of its energy, and that has to be turned outwards.", "check_against_measurements": "Three thresholds in r²SCAN were checked against electron-beam damage. A threshold's largest part is the energy to free an atom, which was checked by 24 elements' cohesive energies, without zero-point or spin–orbit terms. In r²SCAN those are a mean of 0.36 eV (6%) off, and the differences between elements 0.51 eV (25%), of which 94% have the right sign. The three thresholds meet the marks that were set beforehand, but those differences miss theirs, of 20%, so a comparison between elemental solids is rough. Ru's own cohesive energy is 6.36 eV, 5.7% under the measured one (Kittel, 2005). Its bonds to other elements weren't checked.", "slab": "Ru₆₀O₆, over 76 Å². The slab was cut from the bulk crystal, with 5 atomic layers. The lowest 2 are held at the bulk's places. The modified layer is the lowest, in r²SCAN+rVV10 in our DFT code, of those that learned potentials proposed after 12,651 trial structures. A plasma leaves a layer that is less ordered, and often thicker. Its lattice is r²SCAN+rVV10's, from our DFT code. Its free atoms were relaxed in r²SCAN in VASP, to a largest force of 0.04 eV/Å.", "threshold_in_r²SCAN": {"eV": 10.9, "between_eV": [10.62, 11.2], "found": "as the middle of those two kicks, to within 2.7%", "the_Ru_leaves_just_above_it_as": "Ru", "ratio_to_the_frozen_removal_energy": 1.22}, "the_kicked_atoms": {"about": "In r²SCAN, before the kick. Bonds are judged by distance, up to 1.25 times the covalent radii's sum, but none is counted between a compound's cations, and only one for an H on a non-metal. Bader's charges scatter by about 0.1 e between like atoms.", "kicked_mass_Da": 101.1, "depth_of_the_Ru_under_the_highest_atom_Å": 1.16, "bonds_to_the_rest_Å": {"Ru–Ru": [2.59, 2.6, 2.61, 2.69, 2.69, 2.7, 2.7, 2.8, 2.81], "Ru–O": [2.0, 2.0]}, "in_the_way": "Going straight, a kicked Ru would pass 1.63 Å from O 37. They're 2.00 Å apart at rest, and their covalent radii sum to 2.12. So it probably has to squeeze past, and the threshold may not be a measure of its bonds alone.", "Bader_charges_e": {"the_kicked_Ru": 0.47, "mean_of_the_atoms_that_hold_it": {"O": -0.79, "Ru": 0.23}}}, "frozen_removal_energy": {"about": "The energy to take the kicked atoms far away with every atom frozen, theirs and the slab's, as single points on the r²SCAN structure. The slab and the free atoms are each neutral, and each the lowest that a few starting spins led to. The other methods start from r²SCAN's electronic states, and only rVV10 has long-range dispersion. Nothing relaxes, so it's more than a desorption energy.", "eV": {"r²SCAN": 8.91, "r²SCAN+rVV10": 9.35, "PBEsol": 10.6, "RPBE": 8.0}, "the_methods": "agree that it costs energy", "spread_eV": 2.6, "spread_%_of_r²SCAN's": 29.2, "moments_in_r²SCAN_μB": {"free Ru": 4, "the slab that is left": 0.0}}, "trials_in_r²SCAN": [{"kick_eV": 10.62, "outcome": "the Ru turned back", "after_fs": 376, "steps_calculated": 133, "highest_rise_Å": 4.28, "gained_by_changes_of_spin_state_eV": 0.17, "drift_of_the_total_energy_%_of_the_kick": 0.1}, {"kick_eV": 11.2, "outcome": "Ru leaves", "after_fs": 236, "steps_calculated": 84, "highest_rise_Å": 4.74, "kinetic_energy_along_the_normal_eV": 0.31, "binding_that_remains_eV": 0.31, "spare_eV": 0.01, "gained_by_changes_of_spin_state_eV": 0.01, "drift_of_the_total_energy_%_of_the_kick": -0.1}, {"kick_eV": 11.82, "outcome": "Ru leaves", "after_fs": 191, "steps_calculated": 70, "highest_rise_Å": 4.78, "kinetic_energy_along_the_normal_eV": 0.95, "binding_that_remains_eV": 0.31, "spare_eV": 0.55, "gained_by_changes_of_spin_state_eV": 0.01, "drift_of_the_total_energy_%_of_the_kick": 0.8}, {"kick_eV": 12.78, "outcome": "Ru leaves", "after_fs": 163, "steps_calculated": 62, "highest_rise_Å": 4.85, "kinetic_energy_along_the_normal_eV": 2.04, "binding_that_remains_eV": 0.36, "spare_eV": 1.66, "gained_by_changes_of_spin_state_eV": 0.01, "drift_of_the_total_energy_%_of_the_kick": 0.2}], "the_slowest_flight_that_left": {"about": "In r²SCAN, after the kick of 11.2 eV. The rise, the kinetic energy and the pull are along the normal, for the centre of mass of the kicked atoms with any ligands that hung on them, less any that have broken away. Their moment is that within the PAW spheres, which hold only part of it.", "columns": ["fs", "rise_Å", "kinetic_energy_eV", "the_cell's_potential_energy_eV", "pull_back_eV_per_Å", "moment_μB"], "rows": [[13.16, 0.58, 8.83, 1.82, 5.68, 0.0], [24.64, 1.03, 7.11, 2.81, 2.16, 2.1], [39.64, 1.56, 6.2, 4.64, 1.78, 2.87], [53.09, 2.01, 5.24, 5.21, 2.49, 2.96], [70.82, 2.53, 3.9, 5.72, 2.65, 2.93], [91.82, 3.04, 2.47, 7.7, 2.76, 2.83], [118.82, 3.54, 1.34, 8.74, 1.89, 2.92], [154.82, 4.01, 0.63, 9.73, 0.58, 3.4], [208.81, 4.52, 0.36, 9.44, 0.19, 3.45]], "hardest_pull_eV_per_Å": 5.95, "at_a_rise_of_Å": 0.49, "as_Ru_comes_clear": {"angle_from_the_normal_deg": 28, "kinetic_energy_of_its_sideways_motion_eV": 0.09, "kinetic_energy_of_the_slab_eV": 0.9, "largest_move_of_an_atom_of_the_slab_Å": 0.35}}, "least_energy_of_a_particle_that_could_give_the_kick": {"about": "By the kinematics of one elastic head-on collision, from the r²SCAN threshold. They hold only for one direct hit from behind the atom, as by an electron that has crossed a thin foil, and aren't thresholds for a plasma's ions.", "an_ion_eV": {"He": 74.4, "Ne": 19.7, "Ar": 13.4, "Kr": 11.0, "Xe": 11.1}, "an_electron_keV": 369.0}, "tests_of_the_method": {"The frozen removal energy in r²SCAN on a shifted 4×4 mesh": {"eV": 8.92, "difference_eV": 0.0, "difference_%": 0.0}}, "structure": {"about": "In Å, with atoms counted from 0.", "cell": [[9.343, 0.0, 0.0], [-4.671, 8.091, 0.0], [0.0, 0.0, 23.7]], "symbols": ["Ru", "Ru", "Ru", "Ru", "Ru", "Ru", "Ru", "Ru", "Ru", "Ru", "Ru", "Ru", "Ru", "Ru", "Ru", "Ru", "Ru", "Ru", "Ru", "Ru", "Ru", "Ru", "Ru", "Ru", "Ru", "Ru", "Ru", "Ru", "Ru", "Ru", "Ru", "Ru", "Ru", "Ru", "Ru", "Ru", "O", "O", "Ru", "Ru", "Ru", "Ru", "Ru", "Ru", "Ru", "Ru", "Ru", "Ru", "Ru", "Ru", "O", "Ru", "Ru", "Ru", "Ru", "Ru", "Ru", "Ru", "Ru", "Ru", "Ru", "Ru", "Ru", "O", "O", "O"], "positions": [[-1.557, 5.394, 2.0], [3.114, 0.0, 2.0], [0.779, 1.348, 2.0], [0.779, 4.045, 2.0], [0.779, 6.742, 2.0], [3.114, 2.697, 2.0], [3.114, 5.394, 2.0], [7.786, 0.0, 2.0], [5.45, 1.348, 2.0], [5.45, 4.045, 2.0], [-3.893, 6.742, 2.0], [-1.557, 2.697, 2.0], [-0.779, 4.045, 4.126], [-0.779, 6.742, 4.126], [1.557, 0.0, 4.126], [1.557, 2.697, 4.126], [1.557, 5.394, 4.126], [3.893, 1.348, 4.126], [3.893, 4.045, 4.126], [3.893, 6.742, 4.126], [6.228, 0.0, 4.126], [6.228, 2.697, 4.126], [-3.114, 5.394, 4.126], [-0.779, 1.348, 4.126], [-1.559, 5.386, 6.223], [3.111, -0.014, 6.263], [0.777, 1.341, 6.223], [0.775, 4.032, 6.263], [-0.763, 4.032, 8.386], [-0.781, 6.753, 8.414], [1.572, -0.014, 8.386], [1.555, 2.708, 8.414], [-1.592, 5.441, 10.481], [3.145, -0.053, 10.563], [0.744, 1.395, 10.481], [0.81, 3.993, 10.563], [-0.814, 4.113, 11.726], [1.522, 0.067, 11.726], [3.113, 2.69, 6.223], [7.782, -2.711, 6.263], [5.448, -1.356, 6.223], [5.446, 1.335, 6.263], [3.908, 1.335, 8.386], [3.89, 4.056, 8.414], [6.244, -2.711, 8.386], [6.226, 0.011, 8.414], [3.08, 2.743, 10.481], [7.816, -2.75, 10.563], [5.415, -1.302, 10.481], [5.481, 1.296, 10.563], [3.858, 1.416, 11.726], [7.784, -0.007, 6.223], [12.453, -5.408, 6.263], [10.12, -4.053, 6.223], [10.117, -1.362, 6.263], [8.579, -1.362, 8.386], [8.561, 1.359, 8.414], [10.915, -5.408, 8.386], [10.897, -2.686, 8.414], [7.751, 0.046, 10.481], [12.488, -5.447, 10.563], [10.087, -3.999, 10.481], [10.152, -1.401, 10.563], [8.529, -1.281, 11.726], [10.865, -5.327, 11.726], [1.522, 5.461, 11.726]], "held_atoms": [0, 1, 2, 3, 4, 5, 6, 7, 8, 9, 10, 11, 12, 13, 14, 15, 16, 17, 18, 19, 20, 21, 22, 23], "kicked_atoms": [33], "direction_of_the_kick": [0, 0, 1], "moves_of_over_0.2_Å_by_the_end_of_the_trial_at_11.2_eV": {"Ru 33": [-0.14, 0.3, 4.74], "O 37": [0.23, 0.03, -0.22], "O 50": [-0.14, -0.23, -0.22]}}, "run_times": ["r²SCAN relaxation in VASP (66 atoms): 2,824 s on 32 vCPUs (AMD EPYC).", "single point in VASP (r²SCAN), 7 runs (65 to 66 atoms): 624 to 1,643 s each on 32 vCPUs (AMD EPYC, Intel Xeon).", "single points of a free atom or molecule in VASP, in several spin states (r²SCAN) (1 atoms): 631 s on 16 vCPUs (AMD EPYC).", "a leg of a r²SCAN trajectory in VASP, 21 runs (66 atoms): 1,939 to 10,953 s each on 32 vCPUs (AMD EPYC, Intel Xeon).", "single points in VASP (r²SCAN, r²SCAN+rVV10, PBEsol, RPBE), 2 runs (65 to 66 atoms): 629 to 1,469 s each on 32 vCPUs (AMD EPYC, Intel Xeon).", "single points of a free atom or molecule in VASP, in several spin states (r²SCAN, r²SCAN+rVV10, PBEsol, RPBE) (1 atoms): 620 s on 16 vCPUs (AMD EPYC).", "r²SCAN single point in VASP, with Bader's charges by critic2 (66 atoms): 966 s on 32 vCPUs (AMD EPYC)."]}